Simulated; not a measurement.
{"molecule": "LuMe2", "what": "How dimethyllutetium ionises, takes up an electron and breaks into ions, in the gas", "formula": "C2H6Lu", "ligands": {"Me": "methyl"}, "about": "Each species is calculated as one molecule in vacuum, in its lowest form found. Molecules are chosen to fill series, and some have never been made.", "series": ["The ions of MMe2, in the gas", "The ions of LuX2, in the gas", "The ions of LuMeₙ, in the gas", "Ions by the loss of Me from MMe2, in the gas", "Ions by the loss of X from LuX2, in the gas", "Ions by the loss of Me from LuMeₙ, in the gas"], "method": {"program": "PySCF 2.15.1, with density fitting. Our own code converges most of its orbitals, by direct minimisation, moves the atoms, and does some of its sums in a faster order.", "structures": "Relaxed in ωB97X-D3(BJ) and def2-TZVP (def2-SVP on C and H past 12 atoms), with core potentials beyond Kr, and with diffuse s and p functions for an anion. Differences of its forces gave the harmonic vibrations. Hirshfeld's charges and spins rest on spherical, spin-restricted Hartree–Fock atoms in their ground configurations, with fractional fillings.", "search": "A neutral's shapes, conformers and spins were searched with the learned potential OrbMol-v2, and then with DFT. Each ion was relaxed in its likely spins, first in def2-SVP, from the neutral's structure, from forms that the potential proposed and, with up to 8 atoms, from stretched and bent ones. It's the lowest form that any start reached, even if its bonds changed. Other isomers weren't searched for, and may lie lower.", "energies": "Differences of single points on those structures, with all electrons and scalar relativity (X2C), in x2c-TZVPPall with diffuse s, p and d functions (on H, x2c-TZVPall with a diffuse s). Each electronic state is the lowest found in ωB97X-D3(BJ), and the other methods start from it. Open shells are unrestricted, and so is a singlet where that was found to lower it. The main method is ωB97M-V, whose VV10 term is added after convergence, and B2GP-PLYP is a double hybrid. Each species has the spin that is lowest in ωB97M-V, unless all three other functionals put another lower. PBE0, and r²SCAN more so, tend to spread a hole or an extra electron too widely, which makes such ions too stable. An anion counts only if it holds its electron, in ωB97M-V and at its own structure, since the energy of one that doesn't depends on the basis.", "CCSD(T)": "On BHandHLYP's determinant of the same state, in x2c-QZVPPall with diffuse s to f functions (on H, x2c-TZVPPall with diffuse s and p). The empty orbitals are cut to the natural ones with fillings over about 10⁻⁴, and MP2 adds the rest. The valence is correlated, with the outer core of groups 1 to 12 and the filled d shell of groups 13 and 14. It isn't extrapolated to a complete basis.", "shared_terms": "Every method's value includes the same spin–orbit shift, from two-component X2C with Boettger's screening, in a split-valence basis, with 30% exact and 70% non-collinear Slater exchange, whose spin part is scaled where a transition metal's spin would otherwise change. In tests that scaling itself lowered a state by up to 0.14 eV (2% of an ionisation energy), and which states had it isn't recorded. The shift can also miss much of a degenerate level's lowering, which matters most in small radicals of heavy metals. Adiabatic values and thresholds are for 0 K, with the same unscaled zero-point energies. Vertical ones have none. An affinity is positive where the anion lies below the neutral.", "neutrals_whose_search_was_refined_in_PBE0-D3(BJ)_in_dft": ["LuMe2", "CH3"]}, "checks_against_measurements": ["On 24 measured vertical ionisation energies of transition metals' compounds (d⁰ and d¹⁰ halides and oxides, metallocenes and two carbonyls), ωB97M-V is off by a mean of 0.22 eV (2.3%), which passes the limit of 5% that was set beforehand, as do its trends. It had no case like this one, so this counts as unchecked.", "On 23 measured adiabatic ionisation energies of transition metals' compounds (small oxides, carbonyls, Cp compounds and three monofluorides), ωB97M-V is off by a mean of 0.22 eV (2.9%), which passes the limit of 5% that was set beforehand, as do its trends. It had no case like this one, so this counts as unchecked.", "On 36 measured adiabatic electron affinities of transition metals' compounds (mostly oxides and carbonyls, with only two halides), ωB97M-V is off by a mean of 0.20 eV (9.8%), which passes the limit of 12% that was set beforehand, as do its trends. It had no case like this one, so this counts as unchecked.", "On 14 measured vertical detachment energies (two thirds of them of metal halides' closed-shell anions), ωB97M-V is off by a mean of 0.13 eV (2.7%), but that is too few to judge. It gave no value for 1 more. Its mean signed error is -2.0%, and its largest is 0.22 eV. Its differences between related molecules are 17% off, and 5 of the 5 that are clearly not zero have the right sign. The other methods' mean errors are PBE0-D3(BJ) 11.1% on 14, r²SCAN-D4 15.0% on 14, B2GP-PLYP-D3(BJ) 5.4% on 14, CCSD(T) 1.2% on 14.", "On 16 measured thresholds of dissociative ionisation (of halomethanes, three hydrides and three carbonyls), ωB97M-V is off by a mean of 0.25 eV (2.1%), which passes the limit of 3% that was set beforehand, as do its trends. It had no case like this one, so this counts as unchecked.", "Vertical affinities and the other thresholds have no check of their own."], "check_of_the_search": "120 of these molecules, of up to 25 atoms, were drawn at random and calculated again from other starts, with twice the search. Of 63 main-group ones, 59 kept their ionisation energies and adiabatic affinity within 0.05 eV (about 0.5% of an ionisation energy), and in 1 a value changed by over 0.2 eV or only one search found the ion. Of 57 with a transition metal, 54 kept their ionisation energies and adiabatic affinity within 0.05 eV (about 0.5% of an ionisation energy), and in none a value changed by over 0.2 eV or only one search found the ion.", "check_in_a_second_code": "Psi4 1.11 repeated ωB97M-V's single points for 56 small molecules drawn at random, from its own first guess and with no search for the electronic state. Of 99 adiabatic ionisation energies and affinities, 88 agree within 0.02 eV (about 0.2% of an ionisation energy, or 1% of an affinity), and 9 differ by over 0.1 eV. In 8 of those Psi4's total energies are the higher, as they would be if it stopped in a higher state. The median difference is 0.3 meV. ", "ionisation": {"vertical_ionisation_energy": {"eV": {"ωB97M-V": 5.99, "PBE0-D3(BJ)": 6.05, "r²SCAN-D4": 6.09, "B2GP-PLYP-D3(BJ)": 6.0, "CCSD(T)": 5.98}, "agreement": "They agree on its sign, and span 0.11 eV (2% of ωB97M-V's).", "of_which_eV": {"spin–orbit": 0.01}}, "adiabatic_ionisation_energy": {"eV": {"ωB97M-V": 5.92, "PBE0-D3(BJ)": 5.96, "r²SCAN-D4": 5.96, "B2GP-PLYP-D3(BJ)": 5.94, "CCSD(T)": 5.96}, "agreement": "They agree on its sign, and span 0.04 eV (1% of ωB97M-V's).", "of_which_eV": {"zero-point": 0.04, "spin–orbit": 0.01}}, "the_ion's_relaxation_from_the_neutral's_structure_in_ωB97M-V_eV": -0.1, "the_orbital_that_is_emptied_in_ωB97M-V": {"percent_on": {"Lu 6s": 58, "Lu 5d": 15, "C 2p": 6, "beyond the free atoms' filled and partly filled shells": 17}, "rms_radius_Å": 2.0, "without_that_electron_it_is_a": "singlet"}}, "attachment": {"vertical_electron_affinity": {"eV": {"ωB97M-V": 0.9, "PBE0-D3(BJ)": 0.82, "r²SCAN-D4": 0.76, "B2GP-PLYP-D3(BJ)": 0.87, "CCSD(T)": 1.08}, "agreement": "They agree on its sign, and span 0.32 eV (36% of ωB97M-V's).", "of_which_eV": {"spin–orbit": 0.0}}, "adiabatic_electron_affinity": {"eV": {"ωB97M-V": 0.97, "PBE0-D3(BJ)": 0.87, "r²SCAN-D4": 0.8, "B2GP-PLYP-D3(BJ)": 0.94, "CCSD(T)": 1.18}, "agreement": "They agree on its sign, and span 0.38 eV (39% of ωB97M-V's).", "of_which_eV": {"zero-point": 0.04, "spin–orbit": 0.0}}, "anion's_vertical_detachment_energy": {"eV": {"ωB97M-V": 0.97, "PBE0-D3(BJ)": 0.88, "r²SCAN-D4": 0.81, "B2GP-PLYP-D3(BJ)": 0.93, "CCSD(T)": 1.16}, "agreement": "They agree on its sign, and span 0.35 eV (36% of ωB97M-V's).", "of_which_eV": {"spin–orbit": 0.0}}, "the_ion's_relaxation_from_the_neutral's_structure_in_ωB97M-V_eV": -0.03, "the_extra_electron's_orbital_in_the_relaxed_anion_in_ωB97M-V": {"percent_on": {"Lu 6s": 56, "Lu 5d": 10, "C 2p": 7, "C 2s": 5, "beyond the free atoms' filled and partly filled shells": 22}, "rms_radius_Å": 2.7, "without_that_electron_it_is_a": "doublet"}}, "breaking": {"a_threshold_is": "The least energy that an electron has to bring, for two parts at rest in their lowest forms. An ion can appear later than that, since no barrier or rate of breaking is calculated, and attachment happens only at the molecule's resonances, which aren't calculated either. A negative threshold means that the step gives out energy. To break a bond into neutrals or an ion pair, an electron usually has to excite the molecule first, which can take several eV more than the energy given. Only the breaks that are listed were calculated, and another, such as one within a ligand or the loss of H2 or HX, may need less.", "breaks": [{"parts": [{"species": "LuMe", "name": "methyllutetium", "spins": {"LuMe": "singlet", "LuMe⁺": "doublet"}, "in_ωB97M-V_eV": {"adiabatic ionisation energy": 6.61}, "notes": ["The lowest form found of LuMe⁻ doesn't hold its electron in ωB97M-V."]}, {"species": "CH3", "name": "methyl radical", "spins": {"CH3": "doublet", "CH3⁺": "singlet", "CH3⁻": "singlet"}, "in_ωB97M-V_eV": {"adiabatic ionisation energy": 9.74, "adiabatic electron affinity": 0.05}}], "thresholds": [{"bond dissociation energy at 0 K": "LuMe2 → LuMe + CH3", "eV": {"ωB97M-V": 2.05, "PBE0-D3(BJ)": 2.19, "r²SCAN-D4": 2.32, "B2GP-PLYP-D3(BJ)": 2.0, "CCSD(T)": 1.96}, "agreement": "They agree on its sign, and span 0.36 eV (18% of ωB97M-V's).", "of_which_eV": {"zero-point": -0.1, "spin–orbit": 0.02}}, {"dissociative ionisation": "e⁻ + LuMe2 → LuMe⁺ + CH3 + 2 e⁻", "eV": {"ωB97M-V": 8.65, "PBE0-D3(BJ)": 8.57, "r²SCAN-D4": 8.59, "B2GP-PLYP-D3(BJ)": 8.43, "CCSD(T)": 8.52}, "agreement": "They agree on its sign, and span 0.22 eV (3% of ωB97M-V's).", "of_which_eV": {"zero-point": -0.08, "spin–orbit": 0.03}, "dissociation_energy_of_LuMe2⁺_into_these_in_ωB97M-V_eV": 2.74}, {"dissociative ionisation": "e⁻ + LuMe2 → LuMe + CH3⁺ + 2 e⁻", "eV": {"ωB97M-V": 11.78, "PBE0-D3(BJ)": 12.18, "r²SCAN-D4": 12.47, "B2GP-PLYP-D3(BJ)": 11.77, "CCSD(T)": 11.77}, "agreement": "They agree on its sign, and span 0.70 eV (6% of ωB97M-V's).", "of_which_eV": {"zero-point": -0.06, "spin–orbit": 0.02}, "dissociation_energy_of_LuMe2⁺_into_these_in_ωB97M-V_eV": 5.87}, {"dissociative attachment": "e⁻ + LuMe2 → LuMe + CH3⁻", "eV": {"ωB97M-V": 2.0, "PBE0-D3(BJ)": 2.27, "r²SCAN-D4": 2.45, "B2GP-PLYP-D3(BJ)": 2.05, "CCSD(T)": 1.91}, "agreement": "They agree on its sign, and span 0.54 eV (27% of ωB97M-V's).", "of_which_eV": {"zero-point": -0.13, "spin–orbit": 0.02}, "dissociation_energy_of_LuMe2⁻_into_these_in_ωB97M-V_eV": 2.97}, {"ion pair": "e⁻ + LuMe2 → LuMe⁺ + CH3⁻ + e⁻", "eV": {"ωB97M-V": 8.6, "PBE0-D3(BJ)": 8.64, "r²SCAN-D4": 8.72, "B2GP-PLYP-D3(BJ)": 8.48, "CCSD(T)": 8.47}, "agreement": "They agree on its sign, and span 0.25 eV (3% of ωB97M-V's).", "of_which_eV": {"zero-point": -0.11, "spin–orbit": 0.03}}]}], "notes": ["In ωB97M-V the lowest dissociative ionisation here is e⁻ + LuMe2 → LuMe⁺ + CH3 + 2 e⁻, at 8.65 eV. It's the lowest in the other methods too."]}, "structures": [{"species": "LuMe2", "spin": "doublet", "⟨S²⟩_in_ωB97M-V": 0.75, "in_ωB97X-D3(BJ)": {"parts": [{"part": "Lu", "count": 1, "Hirshfeld_charge_e": 0.61, "Hirshfeld_spin": 0.9}, {"part": "Me", "count": 2, "distances_Å": {"Lu–C": 2.278}, "Hirshfeld_charge_e": -0.31, "Hirshfeld_spin": 0.05}], "angles_degrees": {"C–Lu–C": [114]}, "zero_point_energy_eV": 1.798, "atoms_Å": "Lu 0.000 0.000 0.000; C -1.367 1.532 0.987; H -1.334 2.516 0.502; H -1.105 1.692 2.044; H -2.418 1.209 0.977; C 1.192 0.805 -1.766; H 0.939 0.283 -2.701; H 1.028 1.875 -1.949; H 2.275 0.671 -1.623"}}, {"species": "LuMe2⁺", "spin": "singlet", "spins_relaxed": ["singlet", "triplet"], "starts_relaxed": {"by the learned potential": 18, "by DFT": 3}, "in_ωB97X-D3(BJ)": {"parts": [{"part": "Lu", "count": 1, "Hirshfeld_charge_e": 1.29}, {"part": "Me", "count": 2, "distances_Å": {"Lu–C": 2.201}, "Hirshfeld_charge_e": -0.15}], "angles_degrees": {"C–Lu–C": [102]}, "zero_point_energy_eV": 1.834, "atoms_Å": "Lu 0.000 0.000 0.000; C -0.048 2.049 0.802; H -1.038 2.516 0.851; H 0.374 2.062 1.815; H 0.596 2.702 0.198; C 2.142 -0.492 0.110; H 2.492 -0.416 1.148; H 2.417 -1.487 -0.258; H 2.725 0.244 -0.460"}}, {"species": "LuMe2⁻", "spin": "singlet", "spins_relaxed": ["singlet", "triplet"], "starts_relaxed": {"by the learned potential": 28, "by DFT": 4}, "in_ωB97X-D3(BJ)": {"parts": [{"part": "Lu", "count": 1, "Hirshfeld_charge_e": -0.1}, {"part": "Me", "count": 2, "distances_Å": {"Lu–C": 2.33}, "Hirshfeld_charge_e": -0.45}], "angles_degrees": {"C–Lu–C": [111]}, "zero_point_energy_eV": 1.754, "atoms_Å": "Lu 0.000 0.000 0.000; C -1.517 1.563 0.827; H -2.186 1.986 0.060; H -1.031 2.412 1.334; H -2.160 1.071 1.576; C 1.263 0.916 -1.731; H 0.668 1.299 -2.575; H 1.919 1.737 -1.398; H 1.922 0.128 -2.136"}}], "run_times": ["ωB97X-D3(BJ) relaxations of a neutral species, with its vibrations, and its single points in four functionals and with spin–orbit coupling, and its ions at that structure, its Hartree–Fock orbitals and its dipole in small fields, in PySCF, 3 runs (4 to 9 atoms): 35 to 1,479 s each on 4 vCPUs (AMD EPYC).", "CCSD(T) in a quadruple-zeta basis, in PySCF, 3 runs (9 atoms): 114 to 503 s each on 8 vCPUs (AMD EPYC).", "search over the ions' shapes, conformers and spins, with the learned potential OrbMol-v2, 3 runs (4 to 9 atoms): 22 to 27 s each on 4 vCPUs (AMD EPYC, Intel Xeon).", "ωB97X-D3(BJ) relaxations of a cation, with its vibrations, and its single points in four functionals and with spin–orbit coupling, in PySCF, 3 runs (4 to 9 atoms): 17 to 856 s each on 4 vCPUs (AMD EPYC).", "ωB97X-D3(BJ) relaxations of an anion, with its vibrations, and its single points in four functionals and with spin–orbit coupling, in PySCF, 2 runs (4 to 9 atoms): 29 to 986 s each on 4 vCPUs (AMD EPYC).", "search over shapes, conformers and spins, with the learned potential OrbMol-v2 (5 atoms): 27 s on 4 vCPUs (AMD EPYC).", "CCSD(T) in a quadruple-zeta basis, in PySCF, 5 runs (4 to 5 atoms): 9 to 145 s each on 4 vCPUs (AMD EPYC).", "ωB97X-D3(BJ) relaxations of an anion, in PySCF (5 atoms): 610 s on 4 vCPUs (AMD EPYC)."]}